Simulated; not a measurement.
{"material": "amorphous SiO₂/largely crystalline HfO₂ with an oxide layer of 75% B and 25% Ce", "family": "dipole layers between amorphous silica and largely crystalline hafnia", "design": {"dopant": "B", "codopant": "Ce", "share": 25}, "added_cations_1e14_per_cm2": {"B": 5.44, "Ce": 1.81}, "method": "Learned potentials made this structure. NEP89 quenched the two films, and PET-MAD relaxed them, and then, with every mass set to 25 u, melted the middle of the stack at 5000 K, held it at 3200 K for 4.5 ps, cooled it to 1400 K in 9 ps and then to 100 K, and relaxed it. r²SCAN at 500 eV (PAW, Γ point, dipole correction) then relaxed it for up to 12 steps, towards 0.12 eV/Å. Atoms tagged 0 stayed where the potentials put them, and those tagged 2 moved as one body. The undoped stacks' and crystalline oxides' values were calculated beforehand in the DFT code, with the same PAW files. A threshold shift is the vacuum step of a blank, which is the same stack with a layer of HfO₂, less this stack's.", "check_against_measurements": "This method missed its check: for six elements, differences between mean shifts were 0.32 V off, where 0.25 was allowed and predicting no change gives 0.44. That supports a large change's direction, and not its size. The other quantities are unchecked. No measured shift was compared for B. No measured shift was compared for Ce.", "limits": "There is no silicon channel, gate metal or fixed charge, and the layer was put at the interface by hand. The potentials have no explicit long-range electrostatics. PET-MAD's energies favour large dipoles more than r²SCAN's do, so it probably exaggerates differences between layers. The slab's free faces can set its gap. The melt's height is fixed by an assumed volume for each oxide, which the added thickness mostly repeats.", "note": "This is one small glass. Its step scatters from glass to glass by 0.6 to 1.2 V, depending on the layer, so only the mean of many is a prediction. A state's shares are as the DFT code divides it among the atoms, and another division would give other shares.", "zero_of_the_shifts": "The blank only adds HfO₂ to HfO₂, which should shift nothing, yet its vacuum step lies 0.26 ± 0.05 V from that of the stack with no layer, for an unknown cause. So the zero of these shifts is unsure by about that much, and those from the blank were mostly more negative than the measured ones.", "threshold_shift_of_all_cells_V": {"mean": -0.508, "standard_error": 0.073, "cells": 122, "mean_from_the_stack_with_no_layer": -0.241}, "r2SCAN": {"vacuum_step_hafnia_less_silica_eV": -1.338, "slab_gap_eV": 1.301, "highest_filled_state_shares": {"Si": 0.0, "O": 0.93, "Hf": 0.04, "B": 0.0, "Ce": 0.03}, "lowest_empty_state_shares": {"Si": 0.0, "O": 0.04, "Hf": 0.0, "B": 0.0, "Ce": 0.96}, "threshold_shift_V": -0.141, "largest_force_left_eV_per_angstrom": 0.079, "dopants": {"B": {"effective_coordination_number": 2.99, "oxygen_bond_angstrom": 1.378, "share_of_its_oxygens_on_Si": 0.28, "share_of_its_oxygens_on_Hf": 0.61}, "Ce": {"effective_coordination_number": 4.44, "oxygen_bond_angstrom": 2.221, "share_of_its_oxygens_on_Si": 0.33, "share_of_its_oxygens_on_Hf": 0.56}}, "Si_O_Si_bridges": 44, "oxygens_on_one_Si": 8, "O_O_bonds": 0}, "structure_from_the_learned_potentials": {"cell_angstrom": [10.5, 10.5, 29.0], "elements": "Si O Si O O O O O O Si O O Si O O O Si O O O Si O O O Si O O O O O Si O Si Si Si Si Si Si O O O O O Si Si O O O Si O O Si O Si Si O O Si O Si O O O O Si O O O O O Si O O Hf O O O O O O O O Hf Hf O Hf O O Hf O O O O O O O O O Hf Hf Hf Hf Hf Hf Hf O Hf O O O O O Hf Hf Hf Hf O O O Hf O O O Hf O O O Hf O O O O O Hf Hf O O O O Hf O Hf O O B Ce B O B O O B B Ce O O O O B O O O O O O", "tags": "001010011000010001111111000001010000111000110110110101100110010001101110211221221112112121212112221212111221111211212211222211222212122112121221111111111111111111111", "positions_angstrom": [[4.132, 8.754, 6.154], [2.688, 8.373, 5.453], [9.487, 8.434, 14.239], [7.721, 10.191, 6.516], [9.324, 6.934, 14.889], [3.812, 10.216, 6.762], [1.936, 1.716, 6.273], [4.096, 2.752, 10.431], [4.787, 6.39, 13.198], [5.612, 3.394, 6.866], [0.353, 2.418, 8.363], [10.269, 0.332, 6.869], [8.254, 7.881, 8.69], [9.141, 2.562, 10.507], [8.756, 3.938, 8.125], [3.432, 5.638, 8.573], [9.342, 2.672, 8.956], [1.965, 1.551, 11.09], [0.146, 4.31, 11.298], [6.583, 2.716, 10.996], [3.779, 9.024, 11.122], [5.427, 5.03, 10.76], [5.098, 8.794, 16.151], [1.474, 6.325, 10.27], [0.407, 1.832, 6.824], [3.043, 1.366, 8.542], [9.001, 9.326, 8.673], [4.945, 4.82, 6.443], [0.233, 7.231, 5.774], [0.518, 8.72, 13.792], [9.237, 6.753, 6.212], [3.539, 7.911, 9.964], [8.638, 3.799, 6.498], [2.546, 6.866, 9.198], [3.883, 5.871, 7.018], [1.753, 7.31, 6.3], [0.71, 5.802, 11.585], [6.901, 2.92, 12.582], [3.965, 0.001, 10.484], [9.83, 2.774, 5.997], [2.514, 5.866, 6.122], [5.71, 3.415, 8.47], [5.241, 0.536, 14.756], [1.566, 1.826, 12.638], [7.04, 8.724, 6.296], [5.926, 4.077, 13.138], [3.048, 9.107, 14.646], [8.46, 1.379, 8.478], [5.469, 3.519, 10.096], [8.447, 8.473, 12.93], [4.424, 7.41, 7.042], [8.389, 7.254, 11.803], [5.634, 8.903, 5.492], [5.767, 5.479, 12.32], [9.699, 3.149, 11.875], [9.16, 6.843, 7.835], [8.917, 5.226, 5.785], [3.266, 1.407, 10.13], [8.024, 7.543, 10.246], [3.354, 1.25, 6.974], [6.888, 8.104, 7.818], [9.906, 6.709, 11.848], [7.098, 3.296, 6.201], [4.581, 2.198, 6.462], [8.854, 0.055, 7.628], [10.447, 1.955, 12.664], [6.867, 1.616, 13.499], [1.863, 7.658, 7.919], [5.066, 8.852, 12.082], [1.646, 5.559, 12.894], [1.943, 9.414, 13.497], [8.114, 7.74, 5.55], [9.138, 1.462, 23.493], [6.708, 1.492, 18.003], [5.832, 3.321, 17.907], [6.329, 1.46, 23.543], [9.139, 4.964, 23.491], [7.602, 10.068, 17.9], [1.399, 3.211, 21.732], [3.894, 8.461, 23.494], [5.526, 6.47, 17.731], [8.033, 4.896, 19.824], [1.441, 8.376, 18.253], [10.433, 10.209, 23.12], [1.204, 3.798, 16.543], [4.337, 3.349, 19.392], [3.889, 1.467, 23.489], [5.389, 5.028, 19.696], [7.766, 1.462, 22.02], [5.239, 8.616, 19.106], [3.93, 6.71, 21.535], [7.026, 1.735, 15.89], [9.145, 8.463, 23.494], [8.048, 1.472, 19.736], [2.764, 6.738, 17.979], [3.886, 4.964, 23.495], [6.328, 4.96, 23.545], [3.924, 3.218, 21.534], [6.922, 5.027, 18.102], [5.183, 6.711, 23.12], [6.546, 8.263, 17.469], [2.518, 4.962, 22.018], [9.492, 3.169, 19.496], [9.392, 6.776, 19.418], [4.231, 6.749, 19.356], [6.649, 3.212, 21.731], [10.436, 6.711, 23.116], [1.92, 0.55, 13.554], [8.497, 3.266, 17.757], [0.102, 1.076, 19.619], [10.288, 9.694, 17.432], [9.175, 3.21, 21.537], [1.534, 5.034, 18.258], [3.714, 0.111, 16.011], [7.766, 4.962, 22.02], [4.057, 10.272, 19.299], [9.178, 10.21, 21.536], [1.079, 4.962, 23.542], [8.022, 6.846, 17.97], [9.139, 10.052, 19.334], [1.079, 1.46, 23.547], [6.335, 8.463, 23.546], [6.652, 10.21, 21.728], [5.178, 3.212, 23.118], [0.305, 6.7, 17.839], [7.222, 6.263, 12.325], [6.654, 6.713, 21.734], [5.186, 10.21, 23.118], [1.402, 10.212, 21.732], [3.929, 10.208, 21.537], [8.047, 8.451, 19.958], [9.179, 6.713, 21.534], [2.681, 1.842, 16.154], [2.521, 8.462, 22.02], [2.515, 1.462, 22.021], [2.546, 1.418, 19.777], [2.827, 4.966, 19.886], [1.405, 6.713, 21.726], [0.053, 8.512, 19.683], [10.429, 3.21, 23.12], [0.974, 2.982, 18.886], [7.77, 8.462, 22.021], [1.086, 8.46, 23.543], [2.772, 8.503, 19.885], [6.371, 1.306, 14.77], [9.393, 3.221, 15.61], [1.257, 1.75, 19.378], [2.727, 9.866, 17.689], [8.15, 6.465, 15.468], [3.174, 3.622, 17.698], [7.103, 7.389, 15.532], [1.353, 4.332, 13.5], [9.785, 10.342, 16.298], [5.384, 8.26, 14.102], [2.159, 3.228, 13.223], [8.007, 5.174, 15.939], [2.418, 8.942, 12.032], [8.417, 3.536, 12.78], [2.354, 3.016, 16.728], [0.178, 4.188, 14.168], [9.138, 9.608, 15.302], [5.232, 1.501, 19.681], [4.996, 0.479, 17.534], [10.485, 5.005, 19.613], [9.891, 1.197, 16.157]]}, "structure_after_r2SCAN": {"cell_angstrom": [10.5, 10.5, 29.0], "elements": "Si O Si O O O O O O Si O O Si O O O Si O O O Si O O O Si O O O O O Si O Si Si Si Si Si Si O O O O O Si Si O O O Si O O Si O Si Si O O Si O Si O O O O Si O O O O O Si O O Hf O O O O O O O O Hf Hf O Hf O O Hf O O O O O O O O O Hf Hf Hf Hf Hf Hf Hf O Hf O O O O O Hf Hf Hf Hf O O O Hf O O O Hf O O O Hf O O O O O Hf Hf O O O O Hf O Hf O O B Ce B O B O O B B Ce O O O O B O O O O O O", "tags": "001010011000010001111111000001010000111000110110110101100110010001101110211221221112112121212112221212111221111211212211222211222212122112121221111111111111111111111", "positions_angstrom": [[4.132, 8.754, 6.154], [2.688, 8.373, 5.453], [9.602, 8.37, 14.106], [7.721, 10.191, 6.516], [9.458, 6.882, 14.772], [3.812, 10.216, 6.762], [1.936, 1.716, 6.273], [4.149, 2.707, 10.463], [4.767, 6.284, 13.175], [5.612, 3.394, 6.866], [0.353, 2.418, 8.363], [10.269, 0.332, 6.869], [8.254, 7.881, 8.69], [9.208, 2.501, 10.51], [8.756, 3.938, 8.125], [3.432, 5.638, 8.573], [9.342, 2.672, 8.956], [2.033, 1.459, 11.086], [0.294, 4.21, 11.201], [6.678, 2.74, 10.883], [3.891, 8.992, 11.03], [5.432, 5.011, 10.738], [5.274, 8.769, 15.992], [1.456, 6.367, 10.256], [0.407, 1.832, 6.824], [3.043, 1.366, 8.542], [9.001, 9.326, 8.673], [4.945, 4.82, 6.443], [0.233, 7.231, 5.774], [0.642, 8.613, 13.67], [9.237, 6.753, 6.212], [3.6, 7.888, 9.888], [8.638, 3.799, 6.498], [2.546, 6.866, 9.198], [3.883, 5.871, 7.018], [1.753, 7.31, 6.3], [0.753, 5.729, 11.541], [7.012, 2.896, 12.458], [4.085, -0.022, 10.417], [9.83, 2.774, 5.997], [2.514, 5.866, 6.122], [5.71, 3.415, 8.47], [5.391, 0.461, 14.532], [1.639, 1.751, 12.626], [7.04, 8.724, 6.296], [6.01, 3.999, 13.076], [3.186, 8.992, 14.502], [8.46, 1.379, 8.478], [5.485, 3.509, 10.073], [8.553, 8.428, 12.822], [4.424, 7.41, 7.042], [8.411, 7.173, 11.765], [5.634, 8.903, 5.492], [5.775, 5.416, 12.296], [9.81, 3.112, 11.846], [9.16, 6.843, 7.835], [8.917, 5.226, 5.785], [3.329, 1.367, 10.116], [8.038, 7.481, 10.227], [3.354, 1.25, 6.974], [6.888, 8.104, 7.818], [9.878, 6.513, 11.83], [7.098, 3.296, 6.201], [4.581, 2.198, 6.462], [8.854, 0.055, 7.628], [10.517, 1.897, 12.657], [7.032, 1.544, 13.296], [1.863, 7.658, 7.919], [5.182, 8.743, 11.955], [1.756, 5.505, 12.804], [2.055, 9.334, 13.396], [8.114, 7.74, 5.55], [9.252, 1.382, 23.203], [6.832, 1.412, 17.78], [5.978, 3.24, 17.659], [6.443, 1.38, 23.253], [9.253, 4.885, 23.201], [7.767, 10.026, 17.629], [1.513, 3.131, 21.442], [4.008, 8.381, 23.204], [5.675, 6.419, 17.507], [8.179, 4.814, 19.552], [1.581, 8.305, 17.986], [10.547, 10.129, 22.83], [1.418, 3.8, 16.198], [4.469, 3.272, 19.124], [4.003, 1.387, 23.199], [5.521, 4.949, 19.439], [7.88, 1.382, 21.73], [5.37, 8.554, 18.88], [4.044, 6.63, 21.244], [7.174, 1.674, 15.663], [9.259, 8.383, 23.204], [8.18, 1.407, 19.47], [2.911, 6.678, 17.684], [4.0, 4.885, 23.205], [6.442, 4.88, 23.254], [4.038, 3.138, 21.244], [7.037, 4.949, 17.866], [5.297, 6.632, 22.83], [6.727, 8.198, 17.318], [2.632, 4.883, 21.728], [9.646, 3.093, 19.224], [9.548, 6.69, 19.14], [4.348, 6.671, 19.086], [6.763, 3.132, 21.441], [10.55, 6.632, 22.826], [1.992, 0.468, 13.542], [8.645, 3.212, 17.489], [0.233, 1.043, 19.381], [10.456, 9.66, 17.198], [9.289, 3.13, 21.247], [1.68, 4.974, 17.95], [3.844, 0.074, 15.782], [7.88, 4.882, 21.73], [4.179, 10.201, 19.041], [9.292, 10.13, 21.246], [1.193, 4.882, 23.251], [8.188, 6.738, 17.69], [9.287, 9.989, 19.08], [1.193, 1.381, 23.257], [6.449, 8.383, 23.256], [6.766, 10.131, 21.438], [5.292, 3.132, 22.828], [0.445, 6.642, 17.566], [7.197, 6.264, 12.336], [6.768, 6.633, 21.443], [5.3, 10.13, 22.828], [1.516, 10.132, 21.442], [4.043, 10.128, 21.247], [8.154, 8.374, 19.63], [9.293, 6.633, 21.244], [2.865, 1.817, 15.893], [2.635, 8.383, 21.73], [2.629, 1.382, 21.731], [2.673, 1.372, 19.479], [2.958, 4.895, 19.592], [1.519, 6.634, 21.436], [0.184, 8.438, 19.417], [10.543, 3.13, 22.83], [1.104, 2.898, 18.507], [7.884, 8.382, 21.731], [1.2, 8.38, 23.253], [2.894, 8.42, 19.604], [6.518, 1.221, 14.553], [9.426, 3.14, 15.365], [1.389, 1.699, 19.072], [2.856, 9.807, 17.43], [8.265, 6.392, 15.289], [3.355, 3.605, 17.41], [7.223, 7.312, 15.339], [1.447, 4.284, 13.407], [9.919, 10.31, 16.091], [5.486, 8.142, 13.992], [2.236, 3.16, 13.194], [8.099, 5.079, 15.681], [2.517, 8.942, 11.917], [8.508, 3.548, 12.712], [2.547, 3.01, 16.428], [0.211, 4.168, 13.968], [9.251, 9.584, 15.112], [5.368, 1.422, 19.441], [5.114, 0.437, 17.296], [10.641, 4.921, 19.322], [10.024, 1.162, 15.952]]}, "run_times": ["melt and quench of 2 cells with the learned potential PET-MAD, 64 runs (165 atoms): 2,127 to 4,550 s each on 4 vCPUs (AMD EPYC, Intel Xeon).", "r²SCAN relaxation, 126 runs (165 atoms): 375 to 9,217 s each on 16 vCPUs (AMD EPYC, Intel Xeon).", "HSE06 single point, 3 runs (165 atoms): 893 to 955 s each on 16 vCPUs (Intel Xeon).", "r²SCAN relaxation, with no result as it passed its time limit: 21,604 s on 16 vCPUs (Intel Xeon)."]}